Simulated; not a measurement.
{"formula": "LaCuSi", "space_group": "Immm", "property": "orbital make-up of the electronic states", "method": {"name": "r²SCAN, with Löwdin's projections of the states", "program": "our DFT code", "known_error": "In our tests on 61 crystals, our DFT code and VASP agreed within 0.05 eV on a centre and 1 point on a share nine times in ten, but another choice of orbitals often changes a share by 10 to 60% of itself, and typically moves a centre by 0.1 eV, or by 0.3 for an early metal's d and 0.7 for a metal's p."}, "notes": ["Our DFT code projects the states on free atoms' orbitals, made orthogonal by Löwdin's method, and our own script averages over energy, so counts and shares are approximate.", "A shell's centre is the mean energy of the middle 80% of its filled states, over all its element's atoms, and its marks are the means around their 10% and 90% points. Its count includes its share of the bonds, so a formally empty shell has one too.", "Energies are from the Fermi level, and states are counted down to −12 eV, or −17 for La 5d and Si 3p. A shell may have gaps between its marks, so its centre is a mean and needn't be a level. Weight in a distant band can pull a mark far out, and the centre too.", "Densities of states are of both spins, and are converged to about 5%, except beside narrow peaks and in dips. Those at the Fermi level are averaged over about 0.1 eV, so beside a steep edge they take in its tail.", "The rest of the states lies in shells that aren't named, such as most elements' outer s, or in no orbital, as between the atoms. Most metals' empty p shells aren't projected on, so their neighbours' counts and shares take in part of that weight.", "The d shell of La is wide enough to take in part of the neighbours' states, so its weight in the filled states and at the Fermi level can be too high.", "The f shell of La is empty in the free atom, so its count is mixed in from other states, and its weight in the filled states and at the Fermi level depends much on the projection."], "values": {"filled_shells": {"La 5d": {"electrons_per_atom": 2.2, "centre_eV": -2.27, "lower_mark_eV": -6.6, "upper_mark_eV": -0.4}, "La 4f": {"electrons_per_atom": 0.2, "centre_eV": -1.69, "lower_mark_eV": -4.5, "upper_mark_eV": -0.3}, "Cu 3d": {"electrons_per_atom": 9.7, "centre_eV": -3.2, "lower_mark_eV": -3.8, "upper_mark_eV": -2.4}, "Si 3p": {"electrons_per_atom": 3.1, "centre_eV": -2.45, "lower_mark_eV": -5.4, "upper_mark_eV": -0.6}}, "states_at_the_fermi_level_per_eV_per_atom": 0.32, "mean_states_per_eV_per_atom_in_ranges_from_the_fermi_level": {"−1.5 to 0 eV": 0.61, "−0.3 to 0 eV": 0.33, "0 to 0.3 eV": 0.49, "0 to 1.5 eV": 0.46}, "shares_at_the_fermi_level_percent": {"La 5d": 60, "Si 3p": 15, "Cu 3d": 7, "La 4f": 4, "the rest": 14}, "states_at_the_fermi_level_per_eV_per_atom_of_its_element": {"La 5d": 0.58, "La 4f": 0.041, "Cu 3d": 0.063, "Si 3p": 0.15}}, "structure": {"cell": {"a": 4.168, "b": 7.377, "c": 8.366}, "sites": [["La", "4i", 0, 0, 0.2582], ["Cu", "4g", 0, 0.3252, 0], ["Si", "4h", 0, 0.3363, 0.5]], "relaxed_in": "r²SCAN", "starting_structure": "a calculated one from the Alexandria database"}, "ground_state": {"method": "r²SCAN", "program": "our DFT code", "energy_above_hull_meV_per_atom": 41, "magnetic_order": "none"}, "notes_on_the_results": {"notes": ["Within 1.5 eV of the Fermi level the density of states, per eV and atom and averaged over about 0.1 eV, is highest (0.97) at −0.75 eV. It stays above half of that from −1.13 to −0.28 eV. Within 1.5 eV of the Fermi level it is lowest (0.15) at +1.25 eV.", "The remaining notes are on the crystal's structure and ground state.", "The crystal lies 41 meV per atom above another structure of this formula, a measured one (COD 1542213) in space group P6_3/mmc."]}, "run_times": {"this_property": ["Our DFT code, r²SCAN single point with density of states (6 atoms, 10×10×10 k-mesh, 18×18×18 k-mesh for the density of states): 17 s on 16 vCPUs (AMD EPYC)."]}}